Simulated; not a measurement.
{"material": "amorphous Al₀.₆Ta₀.₄O₁.₉ on 4H-SiC", "family": "amorphous insulators on GaN and silicon carbide", "design": {"channel": "4H-SiC", "host": "Al", "guest": "Ta", "share": 0.4, "nitrogen": 0}, "what": "one periodic stack of amorphous Al₀.₆Ta₀.₄O₁.₉ and 4H-SiC(0001), with two interfaces", "formula": "Al22Ta14C120H24O80Si120", "method": "Quenched from the melt with the learned potential PET-MAD, and partly relaxed in r²SCAN with the channel's inner planes held. The barriers use this stack's line-up, HSE06 edges for the channel, and dielectric-dependent PBE0 edges for the vibrating glass. The channel is two mirrored halves, whose backs are capped with hydrogen and face each other across a gap.", "check_against_measurements": {"summary": "Barriers for holes were compared with 18 photoemission values from three groups, mostly of simple oxides on GaN. A change of insulator within one group's values was 0.63 eV off, against 1.03 eV for predicting no change, but among the metal oxides alone it was hardly better than predicting no change. Barriers for electrons failed the same check (1.6 eV off, no better than no change), and oxynitrides, the interface's own dipole and the other properties are unchecked.", "properties": {"barrier for holes": {"bar": "missed, with an error in a change of 0.63 eV, where 0.5 was allowed and predicting no change gives 1.03", "least_change_taken_as_resolved": "0.65 eV"}}, "failed": {"barrier for electrons": "an error in a change of 1.63 eV, against a bar of 0.50 and 1.60 for predicting no change"}}, "known_limit": "Against 12 measured cases on GaN and SiC, ten of this method's conduction edges were within about 0.8 eV, as often high as low. MgO's was about 3 eV too low, and that of an oxide of Al and Ti 1.5 eV too high. So a change in the barrier for electrons between insulators was no better than predicting none.", "caveats": ["By our own rule, a cell is partly crystallised if its cations' strongest Bragg peak is over half a perfect crystal's. Glassy ones have 0.15 to 0.4 of it, and some lie between.", "The hybrid's gaps of these glasses can miss those of real films by about 2 eV either way. Silica's is 9.9 eV against a measured 8.9 (Afanas'ev and Stesmans, 2000), and MgO's barriers on GaN are 2.3 eV for holes and 0.1 for electrons, against a measured 1.2 and 2.8 (Supardan and colleagues, 2019)."], "against_photoemission": "This very pair wasn't compared. In the check's Al₂O₃ on 4H-SiC, the insulator's conduction edge over the channel's valence edge is 0.82 eV below one group's measured value, and the barrier for holes is 0.71 eV above one group's measured value. This design may miss by another amount.", "quench_ps": 14.1, "partly_crystallised": false, "strongest_bragg_peak_of_the_cations": 0.223, "barriers_ev": {"electrons": 1.047, "holes": 2.303}, "r2scan_gap_at_one_k_point_ev": 2.281, "largest_force_left_ev_angstrom": 0.105, "structure_from_learned_potential": {"lattice_angstrom": [[9.228, 5.328, 0.0], [-9.228, 5.328, 0.0], [0.0, 0.0, 45.424]], "sites_fractional": [["Si", 0.9981, 0.501, 0.6024], ["Si", 0.1715, 0.8338, 0.6053], ["Si", 0.9973, 0.998, 0.6031], ["Si", 0.1676, 0.337, 0.6035], ["Si", 0.3353, 0.6693, 0.6026], ["Si", 0.3291, 0.1647, 0.6033], ["Si", 0.4989, 0.504, 0.6028], ["Si", 0.666, 0.8338, 0.6021], ["Si", 0.4998, 0.9997, 0.6035], ["Si", 0.6644, 0.3361, 0.6028], ["Si", 0.8309, 0.6667, 0.6029], ["Si", 0.8321, 0.1727, 0.604], ["C", 0.1669, 0.6669, 0.5898], ["C", 0.3331, 0.0012, 0.5897], ["C", 0.1639, 0.1665, 0.5902], ["C", 0.3336, 0.5023, 0.5891], ["C", 0.501, 0.8345, 0.5886], ["C", 0.4964, 0.3342, 0.5902], ["C", 0.6665, 0.6678, 0.5885], ["C", 0.8324, 0.0035, 0.5903], ["C", 0.6652, 0.1692, 0.5899], ["C", 0.8313, 0.5013, 0.589], ["C", 0.0015, 0.8324, 0.5906], ["C", 0.9997, 0.3346, 0.5895], ["Si", 0.1668, 0.6669, 0.5481], ["Si", 0.3331, 0.0001, 0.5482], ["Si", 0.166, 0.1663, 0.5481], ["Si", 0.3334, 0.5006, 0.5477], ["Si", 0.5001, 0.8334, 0.5476], ["Si", 0.4992, 0.3332, 0.548], ["Si", 0.6665, 0.6667, 0.5474], ["Si", 0.8331, 0.001, 0.5481], ["Si", 0.6663, 0.1671, 0.5481], ["Si", 0.833, 0.5003, 0.5476], ["Si", 0.0007, 0.833, 0.5484], ["Si", 0.9999, 0.3334, 0.5479], ["C", 0.1667, 0.5, 0.5341], ["C", 0.3333, 0.8333, 0.5341], ["C", 0.1667, 1.0, 0.5341], ["C", 0.3333, 0.3333, 0.5341], ["C", 0.5, 0.6667, 0.5341], ["C", 0.5, 0.1667, 0.5341], ["C", 0.6667, 0.5, 0.5341], ["C", 0.8333, 0.8333, 0.5341], ["C", 0.6667, 1.0, 0.5341], ["C", 0.8333, 0.3333, 0.5341], ["C", 0.0, 0.6667, 0.5341], ["C", 0.0, 0.1667, 0.5341], ["Si", 0.1667, 0.5, 0.4924], ["Si", 0.3333, 0.8333, 0.4924], ["Si", 0.1667, 1.0, 0.4924], ["Si", 0.3333, 0.3333, 0.4924], ["Si", 0.5, 0.6667, 0.4924], ["Si", 0.5, 0.1667, 0.4924], ["Si", 0.6667, 0.5, 0.4924], ["Si", 0.8333, 0.8333, 0.4924], ["Si", 0.6667, 1.0, 0.4924], ["Si", 0.8333, 0.3333, 0.4924], ["Si", 0.0, 0.6667, 0.4924], ["Si", 0.0, 0.1667, 0.4924], ["C", 0.1667, 0.6667, 0.4786], ["C", 0.3333, 0.0, 0.4786], ["C", 0.1667, 0.1667, 0.4786], ["C", 0.3333, 0.5, 0.4786], ["C", 0.5, 0.8333, 0.4786], ["C", 0.5, 0.3333, 0.4786], ["C", 0.6667, 0.6667, 0.4786], ["C", 0.8333, 0.0, 0.4786], ["C", 0.6667, 0.1667, 0.4786], ["C", 0.8333, 0.5, 0.4786], ["C", 0.0, 0.8333, 0.4786], ["C", 0.0, 0.3333, 0.4786], ["Si", 0.1667, 0.6667, 0.437], ["Si", 0.3333, 0.0, 0.437], ["Si", 0.1667, 0.1667, 0.437], ["Si", 0.3333, 0.5, 0.437], ["Si", 0.5, 0.8333, 0.437], ["Si", 0.5, 0.3333, 0.437], ["Si", 0.6667, 0.6667, 0.437], ["Si", 0.8333, 0.0, 0.437], ["Si", 0.6667, 0.1667, 0.437], ["Si", 0.8333, 0.5, 0.437], ["Si", 0.0, 0.8333, 0.437], ["Si", 0.0, 0.3333, 0.437], ["C", 1.0, 0.5, 0.4233], ["C", 0.1667, 0.8333, 0.4233], ["C", 0.0, 0.0, 0.4233], ["C", 0.1667, 0.3333, 0.4233], ["C", 0.3333, 0.6667, 0.4233], ["C", 0.3333, 0.1667, 0.4233], ["C", 0.5, 0.5, 0.4233], ["C", 0.6667, 0.8333, 0.4233], ["C", 0.5, 1.0, 0.4233], ["C", 0.6667, 0.3333, 0.4233], ["C", 0.8333, 0.6667, 0.4233], ["C", 0.8333, 0.1667, 0.4233], ["Si", 1.0, 0.5, 0.3816], ["Si", 0.1667, 0.8333, 0.3816], ["Si", 0.0, 0.0, 0.3816], ["Si", 0.1667, 0.3333, 0.3816], ["Si", 0.3333, 0.6667, 0.3816], ["Si", 0.3333, 0.1667, 0.3816], ["Si", 0.5, 0.5, 0.3816], ["Si", 0.6667, 0.8333, 0.3816], ["Si", 0.5, 1.0, 0.3816], ["Si", 0.6667, 0.3333, 0.3816], ["Si", 0.8333, 0.6667, 0.3816], ["Si", 0.8333, 0.1667, 0.3816], ["C", 0.1667, 0.6667, 0.3677], ["C", 0.3333, 0.0, 0.3677], ["C", 0.1667, 0.1667, 0.3677], ["C", 0.3333, 0.5, 0.3677], ["C", 0.5, 0.8333, 0.3677], ["C", 0.5, 0.3333, 0.3677], ["C", 0.6667, 0.6667, 0.3677], ["C", 0.8333, 0.0, 0.3677], ["C", 0.6667, 0.1667, 0.3677], ["C", 0.8333, 0.5, 0.3677], ["C", 0.0, 0.8333, 0.3677], ["C", 0.0, 0.3333, 0.3677], ["H", 0.1667, 0.6667, 0.3441], ["H", 0.3333, 0.0, 0.3441], ["H", 0.1667, 0.1667, 0.3441], ["H", 0.3333, 0.5, 0.3441], ["H", 0.5, 0.8333, 0.3441], ["H", 0.5, 0.3333, 0.3441], ["H", 0.6667, 0.6667, 0.3441], ["H", 0.8333, 0.0, 0.3441], ["H", 0.6667, 0.1667, 0.3441], ["H", 0.8333, 0.5, 0.3441], ["H", 0.0, 0.8333, 0.3441], ["H", 0.0, 0.3333, 0.3441], ["Si", 0.0017, 0.5045, 0.0], ["Si", 0.1748, 0.8395, 0.9984], ["Si", 0.9996, 0.0044, 0.0015], ["Si", 0.1626, 0.3378, 0.9979], ["Si", 0.3395, 0.6736, 0.9975], ["Si", 0.327, 0.1646, 0.9997], ["Si", 0.5, 0.5033, 0.9992], ["Si", 0.667, 0.8393, 0.0009], ["Si", 0.5042, 0.0062, 0.0006], ["Si", 0.6688, 0.3418, 0.0001], ["Si", 0.8342, 0.6719, 0.0012], ["Si", 0.8361, 0.1742, 0.999], ["C", 0.1721, 0.6726, 0.0122], ["C", 0.3348, 0.0037, 0.0142], ["C", 0.1653, 0.1719, 0.0136], ["C", 0.3337, 0.504, 0.0118], ["C", 0.5008, 0.8366, 0.0142], ["C", 0.4969, 0.3344, 0.0127], ["C", 0.6661, 0.6696, 0.0143], ["C", 0.8338, 0.005, 0.014], ["C", 0.6695, 0.1742, 0.0133], ["C", 0.8353, 0.5063, 0.0142], ["C", 0.005, 0.8374, 0.0132], ["C", 0.0008, 0.3381, 0.0146], ["Si", 0.1683, 0.668, 0.0546], ["Si", 0.3332, 0.0003, 0.0554], ["Si", 0.1663, 0.1681, 0.0552], ["Si", 0.3331, 0.5009, 0.0545], ["Si", 0.4996, 0.8333, 0.0554], ["Si", 0.4991, 0.3332, 0.0549], ["Si", 0.6662, 0.6668, 0.0556], ["Si", 0.8335, 0.0013, 0.0555], ["Si", 0.6675, 0.1683, 0.0551], ["Si", 0.8337, 0.5008, 0.0555], ["Si", 0.0015, 0.8338, 0.0553], ["Si", 0.0002, 0.3339, 0.0553], ["C", 0.1667, 0.5, 0.0692], ["C", 0.3333, 0.8333, 0.0692], ["C", 0.1667, 1.0, 0.0692], ["C", 0.3333, 0.3333, 0.0692], ["C", 0.5, 0.6667, 0.0692], ["C", 0.5, 0.1667, 0.0692], ["C", 0.6667, 0.5, 0.0692], ["C", 0.8333, 0.8333, 0.0692], ["C", 0.6667, 1.0, 0.0692], ["C", 0.8333, 0.3333, 0.0692], ["C", 0.0, 0.6667, 0.0692], ["C", 0.0, 0.1667, 0.0692], ["Si", 0.1667, 0.5, 0.1109], ["Si", 0.3333, 0.8333, 0.1109], ["Si", 0.1667, 1.0, 0.1109], ["Si", 0.3333, 0.3333, 0.1109], ["Si", 0.5, 0.6667, 0.1109], ["Si", 0.5, 0.1667, 0.1109], ["Si", 0.6667, 0.5, 0.1109], ["Si", 0.8333, 0.8333, 0.1109], ["Si", 0.6667, 1.0, 0.1109], ["Si", 0.8333, 0.3333, 0.1109], ["Si", 0.0, 0.6667, 0.1109], ["Si", 0.0, 0.1667, 0.1109], ["C", 0.1667, 0.6667, 0.1247], ["C", 0.3333, 0.0, 0.1247], ["C", 0.1667, 0.1667, 0.1247], ["C", 0.3333, 0.5, 0.1247], ["C", 0.5, 0.8333, 0.1247], ["C", 0.5, 0.3333, 0.1247], ["C", 0.6667, 0.6667, 0.1247], ["C", 0.8333, 0.0, 0.1247], ["C", 0.6667, 0.1667, 0.1247], ["C", 0.8333, 0.5, 0.1247], ["C", 0.0, 0.8333, 0.1247], ["C", 0.0, 0.3333, 0.1247], ["Si", 0.1667, 0.6667, 0.1663], ["Si", 0.3333, 0.0, 0.1663], ["Si", 0.1667, 0.1667, 0.1663], ["Si", 0.3333, 0.5, 0.1663], ["Si", 0.5, 0.8333, 0.1663], ["Si", 0.5, 0.3333, 0.1663], ["Si", 0.6667, 0.6667, 0.1663], ["Si", 0.8333, 0.0, 0.1663], ["Si", 0.6667, 0.1667, 0.1663], ["Si", 0.8333, 0.5, 0.1663], ["Si", 0.0, 0.8333, 0.1663], ["Si", 0.0, 0.3333, 0.1663], ["C", 1.0, 0.5, 0.18], ["C", 0.1667, 0.8333, 0.18], ["C", 0.0, 0.0, 0.18], ["C", 0.1667, 0.3333, 0.18], ["C", 0.3333, 0.6667, 0.18], ["C", 0.3333, 0.1667, 0.18], ["C", 0.5, 0.5, 0.18], ["C", 0.6667, 0.8333, 0.18], ["C", 0.5, 1.0, 0.18], ["C", 0.6667, 0.3333, 0.18], ["C", 0.8333, 0.6667, 0.18], ["C", 0.8333, 0.1667, 0.18], ["Si", 1.0, 0.5, 0.2217], ["Si", 0.1667, 0.8333, 0.2217], ["Si", 0.0, 0.0, 0.2217], ["Si", 0.1667, 0.3333, 0.2217], ["Si", 0.3333, 0.6667, 0.2217], ["Si", 0.3333, 0.1667, 0.2217], ["Si", 0.5, 0.5, 0.2217], ["Si", 0.6667, 0.8333, 0.2217], ["Si", 0.5, 1.0, 0.2217], ["Si", 0.6667, 0.3333, 0.2217], ["Si", 0.8333, 0.6667, 0.2217], ["Si", 0.8333, 0.1667, 0.2217], ["C", 0.1667, 0.6667, 0.2356], ["C", 0.3333, 0.0, 0.2356], ["C", 0.1667, 0.1667, 0.2356], ["C", 0.3333, 0.5, 0.2356], ["C", 0.5, 0.8333, 0.2356], ["C", 0.5, 0.3333, 0.2356], ["C", 0.6667, 0.6667, 0.2356], ["C", 0.8333, 0.0, 0.2356], ["C", 0.6667, 0.1667, 0.2356], ["C", 0.8333, 0.5, 0.2356], ["C", 0.0, 0.8333, 0.2356], ["C", 0.0, 0.3333, 0.2356], ["H", 0.1667, 0.6667, 0.2592], ["H", 0.3333, 0.0, 0.2592], ["H", 0.1667, 0.1667, 0.2592], ["H", 0.3333, 0.5, 0.2592], ["H", 0.5, 0.8333, 0.2592], ["H", 0.5, 0.3333, 0.2592], ["H", 0.6667, 0.6667, 0.2592], ["H", 0.8333, 0.0, 0.2592], ["H", 0.6667, 0.1667, 0.2592], ["H", 0.8333, 0.5, 0.2592], ["H", 0.0, 0.8333, 0.2592], ["H", 0.0, 0.3333, 0.2592], ["Al", 0.8853, 0.6143, 0.8292], ["Ta", 0.3278, 0.1644, 0.6809], ["O", 0.5036, 0.0017, 0.9656], ["Ta", 0.8347, 0.8567, 0.6673], ["O", 0.348, 0.5523, 0.6877], ["O", 0.8608, 0.5881, 0.9128], ["O", 0.5803, 0.4824, 0.7717], ["O", 0.734, 0.6115, 0.8129], ["O", 0.9962, 0.0031, 0.7401], ["Ta", 0.4822, 0.7679, 0.7826], ["O", 0.4288, 0.0562, 0.6837], ["O", 0.2068, 0.5514, 0.742], ["O", 0.7264, 0.195, 0.7749], ["O", 0.7228, 0.1994, 0.698], ["O", 0.2804, 0.319, 0.7515], ["O", 0.2725, 0.7789, 0.699], ["Al", 0.4276, 0.316, 0.7671], ["O", 0.6686, 0.821, 0.6387], ["O", 0.5154, 0.0039, 0.7294], ["O", 0.9379, 0.8887, 0.9173], ["Al", 0.0049, 0.1291, 0.7134], ["O", 0.4833, 0.7454, 0.7421], ["O", 0.9502, 0.3751, 0.9115], ["O", 0.4791, 0.8231, 0.9141], ["Ta", 0.5447, 0.9878, 0.8854], ["O", 0.5147, 0.8381, 0.6814], ["O", 0.197, 0.8544, 0.9609], ["O", 0.8638, 0.4767, 0.8571], ["O", 0.4101, 0.2359, 0.8692], ["O", 0.4147, 0.9941, 0.8581], ["Ta", 0.4103, 0.1513, 0.829], ["O", 0.4427, 0.5958, 0.7985], ["Ta", 0.3507, 0.3806, 0.8765], ["O", 0.3157, 0.1604, 0.6401], ["Al", 0.1964, 0.3898, 0.6753], ["O", 0.9997, 0.499, 0.9648], ["O", 0.673, 0.8431, 0.965], ["O", 0.4703, 0.2048, 0.7464], ["O", 0.145, 0.3405, 0.9624], ["O", 0.6549, 0.6691, 0.6824], ["Al", 0.4987, 0.6783, 0.6624], ["O", 0.2189, 0.1361, 0.9084], ["O", 0.9227, 0.7568, 0.8584], ["O", 0.8838, 0.7065, 0.7548], ["O", 0.9411, 0.8016, 0.6925], ["Ta", 0.0174, 0.8486, 0.7313], ["O", 0.4806, 0.5034, 0.85], ["Al", 0.7662, 0.0019, 0.8293], ["O", 0.6866, 0.1827, 0.8894], ["Ta", 0.6562, 0.225, 0.7405], ["O", 0.8246, 0.6829, 0.9646], ["O", 0.1993, 0.0259, 0.8493], ["O", 0.8114, 0.6619, 0.6393], ["O", 0.9789, 0.4895, 0.6382], ["Ta", 0.8034, 0.3909, 0.8934], ["O", 0.0442, 0.7855, 0.8103], ["O", 0.1686, 0.3089, 0.8587], ["Al", 0.7799, 0.2917, 0.8089], ["Ta", 0.8675, 0.3498, 0.6678], ["Al", 0.0383, 0.2295, 0.8309], ["O", 0.2883, 0.136, 0.9645], ["O", 0.6672, 0.3545, 0.6392], ["Ta", 0.6623, 0.5007, 0.6671], ["O", 0.4954, 0.9835, 0.6386], ["O", 0.1792, 0.3489, 0.6386], ["O", 0.3531, 0.684, 0.639], ["O", 0.3605, 0.6942, 0.9605], ["O", 0.2093, 0.0081, 0.7081], ["O", 0.6583, 0.909, 0.7993], ["O", 0.8482, 0.1892, 0.9635], ["O", 0.976, 0.9745, 0.6391], ["O", 0.1452, 0.8673, 0.9029], ["Al", 0.0284, 0.9107, 0.8356], ["O", 0.1954, 0.8328, 0.6405], ["Al", 0.5409, 0.5137, 0.8117], ["O", 0.1885, 0.8543, 0.7504], ["O", 0.8582, 0.0111, 0.6901], ["Al", 0.7679, 0.5415, 0.7737], ["Al", 0.341, 0.6699, 0.7159], ["O", 0.6081, 0.2304, 0.8247], ["Al", 0.3442, 0.8356, 0.6597], ["O", 0.5104, 0.5134, 0.9625], ["Al", 0.2899, 0.0379, 0.8847], ["Al", 0.8081, 0.8311, 0.9455], ["Ta", 0.145, 0.9977, 0.9371], ["Al", 0.9579, 0.7613, 0.8958], ["O", 0.3798, 0.5042, 0.9084], ["O", 0.4057, 0.3069, 0.8073], ["O", 0.989, 0.2468, 0.7378], ["Ta", 0.1467, 0.3749, 0.7599], ["O", 0.8281, 0.195, 0.6401], ["O", 0.3223, 0.0289, 0.7975], ["O", 0.6596, 0.6854, 0.9228], ["O", 0.1053, 0.3405, 0.7998], ["O", 0.3194, 0.7749, 0.794], ["O", 0.6182, 0.3828, 0.907], ["Al", 0.9931, 0.3476, 0.9479], ["Al", 0.3785, 0.8761, 0.9416], ["O", 0.8087, 0.4832, 0.6851], ["O", 0.8633, 0.4794, 0.7997], ["Al", 0.4783, 0.6624, 0.9321], ["O", 0.4015, 0.0105, 0.9133], ["O", 0.7563, 0.4217, 0.7431], ["Ta", 0.6708, 0.5148, 0.9376], ["O", 0.9884, 0.9853, 0.9649], ["O", 0.5071, 0.5203, 0.6392], ["O", 0.9502, 0.0262, 0.8297], ["O", 0.6746, 0.3788, 0.9647], ["O", 0.8554, 0.1996, 0.8291], ["Al", 0.3274, 0.9409, 0.7209], ["O", 0.1752, 0.2232, 0.6916], ["Al", 0.578, 0.0183, 0.6919], ["O", 0.6552, 0.9405, 0.8606], ["O", 0.4921, 0.3484, 0.6873], ["O", 0.0295, 0.3733, 0.6861], ["Al", 0.2063, 0.8464, 0.7897]]}, "structure_after_r2scan": {"lattice_angstrom": [[9.228, 5.328, 0.0], [-9.228, 5.328, 0.0], [0.0, 0.0, 45.424]], "sites_fractional": [["Si", 0.9984, 0.4972, 0.6024], ["Si", 0.1718, 0.8296, 0.6054], ["Si", 0.9978, 0.994, 0.6034], ["Si", 0.1677, 0.3329, 0.6038], ["Si", 0.3345, 0.6637, 0.6023], ["Si", 0.33, 0.1616, 0.6035], ["Si", 0.4997, 0.4997, 0.6024], ["Si", 0.6672, 0.8298, 0.6026], ["Si", 0.5019, 0.9952, 0.6051], ["Si", 0.6648, 0.3323, 0.6025], ["Si", 0.8315, 0.6624, 0.6029], ["Si", 0.834, 0.1692, 0.6039], ["C", 0.1668, 0.6633, 0.5897], ["C", 0.3355, 0.9981, 0.5906], ["C", 0.1643, 0.1629, 0.5904], ["C", 0.3337, 0.4979, 0.5891], ["C", 0.5015, 0.8313, 0.5892], ["C", 0.4969, 0.3305, 0.59], ["C", 0.6673, 0.6647, 0.5885], ["C", 0.8331, 0.0001, 0.5905], ["C", 0.6653, 0.1647, 0.5905], ["C", 0.832, 0.4978, 0.5889], ["C", 0.0022, 0.8291, 0.5907], ["C", 0.0008, 0.3317, 0.5894], ["Si", 0.1666, 0.6661, 0.5481], ["Si", 0.3338, 0.9995, 0.5485], ["Si", 0.1659, 0.1657, 0.5483], ["Si", 0.3333, 0.4998, 0.5477], ["Si", 0.5004, 0.8332, 0.5479], ["Si", 0.4991, 0.3326, 0.548], ["Si", 0.6666, 0.6663, 0.5475], ["Si", 0.8332, 0.0003, 0.5482], ["Si", 0.666, 0.1659, 0.5483], ["Si", 0.833, 0.4998, 0.5476], ["Si", 0.0008, 0.8323, 0.5484], ["Si", 0.0002, 0.3329, 0.548], ["C", 0.1667, 0.5, 0.5341], ["C", 0.3333, 0.8333, 0.5341], ["C", 0.1667, 1.0, 0.5341], ["C", 0.3333, 0.3333, 0.5341], ["C", 0.5, 0.6667, 0.5341], ["C", 0.5, 0.1667, 0.5341], ["C", 0.6667, 0.5, 0.5341], ["C", 0.8333, 0.8333, 0.5341], ["C", 0.6667, 1.0, 0.5341], ["C", 0.8333, 0.3333, 0.5341], ["C", 0.0, 0.6667, 0.5341], ["C", 0.0, 0.1667, 0.5341], ["Si", 0.1667, 0.5, 0.4924], ["Si", 0.3333, 0.8333, 0.4924], ["Si", 0.1667, 1.0, 0.4924], ["Si", 0.3333, 0.3333, 0.4924], ["Si", 0.5, 0.6667, 0.4924], ["Si", 0.5, 0.1667, 0.4924], ["Si", 0.6667, 0.5, 0.4924], ["Si", 0.8333, 0.8333, 0.4924], ["Si", 0.6667, 1.0, 0.4924], ["Si", 0.8333, 0.3333, 0.4924], ["Si", 0.0, 0.6667, 0.4924], ["Si", 0.0, 0.1667, 0.4924], ["C", 0.1667, 0.6667, 0.4786], ["C", 0.3333, 0.0, 0.4786], ["C", 0.1667, 0.1667, 0.4786], ["C", 0.3333, 0.5, 0.4786], ["C", 0.5, 0.8333, 0.4786], ["C", 0.5, 0.3333, 0.4786], ["C", 0.6667, 0.6667, 0.4786], ["C", 0.8333, 0.0, 0.4786], ["C", 0.6667, 0.1667, 0.4786], ["C", 0.8333, 0.5, 0.4786], ["C", 0.0, 0.8333, 0.4786], ["C", 0.0, 0.3333, 0.4786], ["Si", 0.1667, 0.6667, 0.437], ["Si", 0.3333, 0.0, 0.437], ["Si", 0.1667, 0.1667, 0.437], ["Si", 0.3333, 0.5, 0.437], ["Si", 0.5, 0.8333, 0.437], ["Si", 0.5, 0.3333, 0.437], ["Si", 0.6667, 0.6667, 0.437], ["Si", 0.8333, 0.0, 0.437], ["Si", 0.6667, 0.1667, 0.437], ["Si", 0.8333, 0.5, 0.437], ["Si", 0.0, 0.8333, 0.437], ["Si", 0.0, 0.3333, 0.437], ["C", 1.0, 0.5, 0.4233], ["C", 0.1667, 0.8333, 0.4233], ["C", 0.0, 0.0, 0.4233], ["C", 0.1667, 0.3333, 0.4233], ["C", 0.3333, 0.6667, 0.4233], ["C", 0.3333, 0.1667, 0.4233], ["C", 0.5, 0.5, 0.4233], ["C", 0.6667, 0.8333, 0.4233], ["C", 0.5, 1.0, 0.4233], ["C", 0.6667, 0.3333, 0.4233], ["C", 0.8333, 0.6667, 0.4233], ["C", 0.8333, 0.1667, 0.4233], ["Si", 1.0, 0.5, 0.3816], ["Si", 0.1667, 0.8333, 0.3816], ["Si", 0.0, 0.0, 0.3816], ["Si", 0.1667, 0.3333, 0.3816], ["Si", 0.3333, 0.6667, 0.3816], ["Si", 0.3333, 0.1667, 0.3816], ["Si", 0.5, 0.5, 0.3816], ["Si", 0.6667, 0.8333, 0.3816], ["Si", 0.5, 1.0, 0.3816], ["Si", 0.6667, 0.3333, 0.3816], ["Si", 0.8333, 0.6667, 0.3816], ["Si", 0.8333, 0.1667, 0.3816], ["C", 0.1667, 0.6667, 0.3677], ["C", 0.3333, 0.0, 0.3677], ["C", 0.1667, 0.1667, 0.3677], ["C", 0.3333, 0.5, 0.3677], ["C", 0.5, 0.8333, 0.3677], ["C", 0.5, 0.3333, 0.3677], ["C", 0.6667, 0.6667, 0.3677], ["C", 0.8333, 0.0, 0.3677], ["C", 0.6667, 0.1667, 0.3677], ["C", 0.8333, 0.5, 0.3677], ["C", 0.0, 0.8333, 0.3677], ["C", 0.0, 0.3333, 0.3677], ["H", 0.1667, 0.6667, 0.3441], ["H", 0.3333, 0.0, 0.3441], ["H", 0.1667, 0.1667, 0.3441], ["H", 0.3333, 0.5, 0.3441], ["H", 0.5, 0.8333, 0.3441], ["H", 0.5, 0.3333, 0.3441], ["H", 0.6667, 0.6667, 0.3441], ["H", 0.8333, 0.0, 0.3441], ["H", 0.6667, 0.1667, 0.3441], ["H", 0.8333, 0.5, 0.3441], ["H", 0.0, 0.8333, 0.3441], ["H", 0.0, 0.3333, 0.3441], ["Si", 0.0007, 0.5019, 0.0], ["Si", 0.1676, 0.8374, 0.9998], ["Si", 0.9976, 0.0015, 0.0018], ["Si", 0.1623, 0.3347, 0.9984], ["Si", 0.339, 0.6711, 0.997], ["Si", 0.3265, 0.1631, 0.9999], ["Si", 0.5006, 0.5014, 0.999], ["Si", 0.6679, 0.8365, 0.0005], ["Si", 0.4996, 0.0014, 0.9999], ["Si", 0.6676, 0.3379, 0.0009], ["Si", 0.8333, 0.6684, 0.0017], ["Si", 0.8341, 0.1707, 0.9994], ["C", 0.1708, 0.6707, 0.0118], ["C", 0.3333, 0.0015, 0.0141], ["C", 0.1643, 0.1693, 0.0137], ["C", 0.3336, 0.5021, 0.0114], ["C", 0.5007, 0.8345, 0.0135], ["C", 0.4963, 0.3327, 0.0127], ["C", 0.6655, 0.6672, 0.0141], ["C", 0.8326, 0.0029, 0.0141], ["C", 0.6662, 0.1693, 0.013], ["C", 0.8348, 0.5032, 0.0144], ["C", 0.0004, 0.8349, 0.0143], ["C", 0.9999, 0.3357, 0.0147], ["Si", 0.1683, 0.6675, 0.0546], ["Si", 0.3333, 0.0001, 0.0553], ["Si", 0.1659, 0.1674, 0.0553], ["Si", 0.3332, 0.5007, 0.0544], ["Si", 0.4996, 0.8329, 0.0551], ["Si", 0.4988, 0.3329, 0.055], ["Si", 0.6659, 0.6664, 0.0555], ["Si", 0.8332, 0.0009, 0.0555], ["Si", 0.6667, 0.1672, 0.055], ["Si", 0.8338, 0.5004, 0.0557], ["Si", 0.0002, 0.8334, 0.0557], ["Si", 0.9999, 0.3334, 0.0554], ["C", 0.1667, 0.5, 0.0692], ["C", 0.3333, 0.8333, 0.0692], ["C", 0.1667, 1.0, 0.0692], ["C", 0.3333, 0.3333, 0.0692], ["C", 0.5, 0.6667, 0.0692], ["C", 0.5, 0.1667, 0.0692], ["C", 0.6667, 0.5, 0.0692], ["C", 0.8333, 0.8333, 0.0692], ["C", 0.6667, 1.0, 0.0692], ["C", 0.8333, 0.3333, 0.0692], ["C", 0.0, 0.6667, 0.0692], ["C", 0.0, 0.1667, 0.0692], ["Si", 0.1667, 0.5, 0.1109], ["Si", 0.3333, 0.8333, 0.1109], ["Si", 0.1667, 1.0, 0.1109], ["Si", 0.3333, 0.3333, 0.1109], ["Si", 0.5, 0.6667, 0.1109], ["Si", 0.5, 0.1667, 0.1109], ["Si", 0.6667, 0.5, 0.1109], ["Si", 0.8333, 0.8333, 0.1109], ["Si", 0.6667, 1.0, 0.1109], ["Si", 0.8333, 0.3333, 0.1109], ["Si", 0.0, 0.6667, 0.1109], ["Si", 0.0, 0.1667, 0.1109], ["C", 0.1667, 0.6667, 0.1247], ["C", 0.3333, 0.0, 0.1247], ["C", 0.1667, 0.1667, 0.1247], ["C", 0.3333, 0.5, 0.1247], ["C", 0.5, 0.8333, 0.1247], ["C", 0.5, 0.3333, 0.1247], ["C", 0.6667, 0.6667, 0.1247], ["C", 0.8333, 0.0, 0.1247], ["C", 0.6667, 0.1667, 0.1247], ["C", 0.8333, 0.5, 0.1247], ["C", 0.0, 0.8333, 0.1247], ["C", 0.0, 0.3333, 0.1247], ["Si", 0.1667, 0.6667, 0.1663], ["Si", 0.3333, 0.0, 0.1663], ["Si", 0.1667, 0.1667, 0.1663], ["Si", 0.3333, 0.5, 0.1663], ["Si", 0.5, 0.8333, 0.1663], ["Si", 0.5, 0.3333, 0.1663], ["Si", 0.6667, 0.6667, 0.1663], ["Si", 0.8333, 0.0, 0.1663], ["Si", 0.6667, 0.1667, 0.1663], ["Si", 0.8333, 0.5, 0.1663], ["Si", 0.0, 0.8333, 0.1663], ["Si", 0.0, 0.3333, 0.1663], ["C", 1.0, 0.5, 0.18], ["C", 0.1667, 0.8333, 0.18], ["C", 0.0, 0.0, 0.18], ["C", 0.1667, 0.3333, 0.18], ["C", 0.3333, 0.6667, 0.18], ["C", 0.3333, 0.1667, 0.18], ["C", 0.5, 0.5, 0.18], ["C", 0.6667, 0.8333, 0.18], ["C", 0.5, 1.0, 0.18], ["C", 0.6667, 0.3333, 0.18], ["C", 0.8333, 0.6667, 0.18], ["C", 0.8333, 0.1667, 0.18], ["Si", 1.0, 0.5, 0.2217], ["Si", 0.1667, 0.8333, 0.2217], ["Si", 0.0, 0.0, 0.2217], ["Si", 0.1667, 0.3333, 0.2217], ["Si", 0.3333, 0.6667, 0.2217], ["Si", 0.3333, 0.1667, 0.2217], ["Si", 0.5, 0.5, 0.2217], ["Si", 0.6667, 0.8333, 0.2217], ["Si", 0.5, 1.0, 0.2217], ["Si", 0.6667, 0.3333, 0.2217], ["Si", 0.8333, 0.6667, 0.2217], ["Si", 0.8333, 0.1667, 0.2217], ["C", 0.1667, 0.6667, 0.2356], ["C", 0.3333, 0.0, 0.2356], ["C", 0.1667, 0.1667, 0.2356], ["C", 0.3333, 0.5, 0.2356], ["C", 0.5, 0.8333, 0.2356], ["C", 0.5, 0.3333, 0.2356], ["C", 0.6667, 0.6667, 0.2356], ["C", 0.8333, 0.0, 0.2356], ["C", 0.6667, 0.1667, 0.2356], ["C", 0.8333, 0.5, 0.2356], ["C", 0.0, 0.8333, 0.2356], ["C", 0.0, 0.3333, 0.2356], ["H", 0.1667, 0.6667, 0.2592], ["H", 0.3333, 0.0, 0.2592], ["H", 0.1667, 0.1667, 0.2592], ["H", 0.3333, 0.5, 0.2592], ["H", 0.5, 0.8333, 0.2592], ["H", 0.5, 0.3333, 0.2592], ["H", 0.6667, 0.6667, 0.2592], ["H", 0.8333, 0.0, 0.2592], ["H", 0.6667, 0.1667, 0.2592], ["H", 0.8333, 0.5, 0.2592], ["H", 0.0, 0.8333, 0.2592], ["H", 0.0, 0.3333, 0.2592], ["Al", 0.9015, 0.584, 0.8285], ["Ta", 0.3268, 0.154, 0.6811], ["O", 0.4926, 0.9916, 0.9646], ["Ta", 0.8389, 0.8426, 0.6674], ["O", 0.3515, 0.5377, 0.687], ["O", 0.8668, 0.5717, 0.9128], ["O", 0.5912, 0.4417, 0.772], ["O", 0.7472, 0.5752, 0.8127], ["O", 0.9939, 0.97, 0.7417], ["Ta", 0.501, 0.7356, 0.7824], ["O", 0.4295, 0.05, 0.6842], ["O", 0.2338, 0.5364, 0.7416], ["O", 0.7409, 0.1552, 0.7725], ["O", 0.7262, 0.1802, 0.6949], ["O", 0.2967, 0.2893, 0.7511], ["O", 0.2741, 0.7669, 0.6994], ["Al", 0.4372, 0.2757, 0.7678], ["O", 0.6701, 0.8138, 0.6392], ["O", 0.5264, 0.9785, 0.7251], ["O", 0.9413, 0.8769, 0.9171], ["Al", 0.0107, 0.102, 0.7155], ["O", 0.5062, 0.7261, 0.7418], ["O", 0.9525, 0.3595, 0.912], ["O", 0.5092, 0.7968, 0.9122], ["Ta", 0.5769, 0.9591, 0.8807], ["O", 0.5081, 0.8141, 0.6817], ["O", 0.1655, 0.8512, 0.9633], ["O", 0.877, 0.4531, 0.8569], ["O", 0.4332, 0.1943, 0.8686], ["O", 0.4674, 0.956, 0.8494], ["Ta", 0.4345, 0.1134, 0.8289], ["O", 0.4574, 0.5606, 0.798], ["Ta", 0.3645, 0.337, 0.8782], ["O", 0.3186, 0.1561, 0.6402], ["Al", 0.1952, 0.3766, 0.6759], ["O", 0.998, 0.4926, 0.9648], ["O", 0.6779, 0.8368, 0.9645], ["O", 0.4732, 0.1601, 0.7464], ["O", 0.1453, 0.3349, 0.9628], ["O", 0.6565, 0.6576, 0.6823], ["Al", 0.4992, 0.6623, 0.6614], ["O", 0.2474, 0.1301, 0.9078], ["O", 0.943, 0.733, 0.8587], ["O", 0.8948, 0.6719, 0.7538], ["O", 0.9458, 0.7861, 0.6921], ["Ta", 0.0243, 0.8224, 0.7312], ["O", 0.4943, 0.4576, 0.8508], ["Al", 0.7976, 0.9707, 0.8279], ["O", 0.7004, 0.1593, 0.8862], ["Ta", 0.6649, 0.1867, 0.7392], ["O", 0.827, 0.6745, 0.9648], ["O", 0.2264, 0.9782, 0.8509], ["O", 0.8133, 0.6538, 0.6395], ["O", 0.9808, 0.4847, 0.6383], ["Ta", 0.8059, 0.367, 0.8925], ["O", 0.0611, 0.7501, 0.8102], ["O", 0.1885, 0.2719, 0.8584], ["Al", 0.8009, 0.2578, 0.806], ["Ta", 0.8729, 0.3434, 0.6678], ["Al", 0.0647, 0.2031, 0.8292], ["O", 0.2911, 0.137, 0.9644], ["O", 0.6659, 0.347, 0.6389], ["Ta", 0.6615, 0.488, 0.6673], ["O", 0.5014, 0.9732, 0.641], ["O", 0.1774, 0.341, 0.6389], ["O", 0.3498, 0.6714, 0.6386], ["O", 0.3672, 0.6874, 0.9592], ["O", 0.2115, 0.9969, 0.709], ["O", 0.6767, 0.8724, 0.7998], ["O", 0.8457, 0.1828, 0.9639], ["O", 0.9777, 0.9679, 0.6394], ["O", 0.1531, 0.8595, 0.9066], ["Al", 0.0558, 0.8805, 0.8354], ["O", 0.1963, 0.8252, 0.6406], ["Al", 0.5526, 0.4739, 0.8121], ["O", 0.2007, 0.8377, 0.7501], ["O", 0.8629, 0.9926, 0.6917], ["Al", 0.7795, 0.5055, 0.7734], ["Al", 0.364, 0.6679, 0.7149], ["O", 0.6321, 0.2072, 0.8217], ["Al", 0.3329, 0.8105, 0.6602], ["O", 0.5148, 0.511, 0.9619], ["Al", 0.3018, 0.016, 0.8874], ["Al", 0.8108, 0.8201, 0.9453], ["Ta", 0.1444, 0.9907, 0.939], ["Al", 0.9682, 0.748, 0.8968], ["O", 0.392, 0.4712, 0.9079], ["O", 0.4177, 0.2677, 0.8077], ["O", 0.0103, 0.2315, 0.7386], ["Ta", 0.1741, 0.3593, 0.7595], ["O", 0.8324, 0.1886, 0.64], ["O", 0.3304, 0.9961, 0.7975], ["O", 0.6695, 0.6698, 0.9221], ["O", 0.1326, 0.3225, 0.7993], ["O", 0.3387, 0.7471, 0.7923], ["O", 0.6251, 0.3628, 0.9072], ["Al", 0.9926, 0.3404, 0.949], ["Al", 0.4246, 0.8615, 0.9379], ["O", 0.8071, 0.4706, 0.6857], ["O", 0.8817, 0.4472, 0.7983], ["Al", 0.4845, 0.6295, 0.9319], ["O", 0.4216, 0.9698, 0.9072], ["O", 0.7608, 0.3831, 0.7426], ["Ta", 0.682, 0.5035, 0.937], ["O", 0.9865, 0.9815, 0.9649], ["O", 0.5079, 0.5124, 0.6389], ["O", 0.9847, 0.0008, 0.8277], ["O", 0.6743, 0.369, 0.9652], ["O", 0.8797, 0.1676, 0.8262], ["Al", 0.3406, 0.9389, 0.7211], ["O", 0.1726, 0.208, 0.6917], ["Al", 0.5761, 0.0045, 0.6852], ["O", 0.7068, 0.9166, 0.8616], ["O", 0.4908, 0.338, 0.6876], ["O", 0.0337, 0.3712, 0.6871], ["Al", 0.2218, 0.8149, 0.7887]]}, "definitions": "The barrier for holes is the channel's valence edge less the insulator's, and that for electrons is the insulator's conduction edge less the channel's. By our own rule, the glass's valence edge passes over one filled level for every 20 anions, which in oxides usually puts it 0.2 to 0.7 eV under the highest, and with nitrogen can put it further. Its conduction edge passes over up to as many empty levels that are spread over fewer than ten atoms.", "run_times": ["r²SCAN and HSE06 on the channel's crystal (8 atoms): 8 s on 16 vCPUs (Intel Xeon).", "melt, quench and vibrations of the glass with PET-MAD, 6 runs (110 atoms): 2,132 to 2,252 s each on 4 vCPUs (AMD EPYC).", "r²SCAN relaxation of the glass in the DFT code, 6 runs (110 atoms): 205 to 323 s each on 16 vCPUs (AMD EPYC, Intel Xeon).", "levels of the glass in the DFT code, once with HSE06 and twice with dielectric-dependent PBE0, 6 runs (110 atoms): 183 to 778 s each on 16 vCPUs (AMD EPYC, Intel Xeon).", "melt and quench of the insulator on the channel with PET-MAD, 10 runs (284 atoms): 673 to 5,491 s each on 16 vCPUs (AMD EPYC, Intel Xeon).", "r²SCAN relaxation of the stack in the DFT code, 10 runs (380 atoms): 177 to 389 s each on 16 vCPUs (AMD EPYC, Intel Xeon)."]}